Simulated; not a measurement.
{"formula": "Y2Cu4GeSi3", "space_group": "P-4m2", "property": "plasma frequency and Fermi velocity", "method": {"name": "r²SCAN", "program": "The DFT code and BoltzTraP2 26.3.1", "known_error": "In our tests on 28 metals, its plasma frequencies missed the measured ones by 13% in the median and were mostly too high, most of all in the magnets Fe and FeSn, at 1.7 and 2.6 times the measured."}, "notes": ["BoltzTraP2 interpolated the bands from 15147 irreducible k-points. The sums over the Fermi surface are at 300 K, without spin–orbit coupling. The plasma frequency is Drude's, unscreened. All electrons are taken to have one mean free path λ, which isn't calculated. Correlations that make electrons heavier are left out."], "values": {"plasma_frequency_eV": 4.89, "rms_fermi_velocity_1e5_m_per_s": 6.65, "resistivity_times_mean_free_path_1e-16_ohm_m2": 14.4, "lowest_plasma_frequency_eV": 4.5, "highest_plasma_frequency_eV": 5.07, "resistivity_times_mean_free_path_along_best_axis_1e-16_ohm_m2": 13.5, "resistivity_times_mean_free_path_along_worst_axis_1e-16_ohm_m2": 16.5}, "structure": {"cell": {"a": 4.013, "c": 9.89}, "sites": [["Y", "2g", 0, 0.5, 0.2435], ["Cu", "1a", 0, 0, 0], ["Cu", "1b", 0.5, 0.5, 0], ["Cu", "2g", 0, 0.5, 0.6367], ["Ge", "1c", 0.5, 0.5, 0.5], ["Si", "1d", 0, 0, 0.5], ["Si", "2g", 0, 0.5, 0.8704]], "relaxed_in": "r²SCAN", "starting_structure": "a calculated one from the Alexandria database"}, "ground_state": {"method": "r²SCAN", "program": "dft", "energy_above_hull_meV_per_atom": 73, "magnetic_order": "none"}, "notes_on_the_results": {"notes": ["The plasma frequency is 5.07 eV in the ab plane and 4.50 along c, with a root mean square of 4.89. On their own k-mesh, these sums have 0.33 states per eV and atom at the Fermi level.", "The resistivity times λ is 13.5 × 10⁻¹⁶ Ω m² in the ab plane and 16.5 along c, with a harmonic mean of 14.4."]}, "run_times": {"this_property": ["r²SCAN single point with band energies (10 atoms, 294 k-points, bands at 56 k-points): 16 s on 4 vCPUs (AMD EPYC).", "r²SCAN single point with band energies, 28 runs (10 atoms, 294 k-points): from 11 s (bands at 135 k-points) to 42 s (bands at 1,262 k-points) on 16 vCPUs (AMD EPYC), summing to 14 min.", "BoltzTraP2, band interpolation and Boltzmann transport, 5 runs (10 atoms, 4 bands): from 5 s (56 irreducible k-points) to 33 s (2,023 irreducible k-points) on 4 vCPUs (AMD EPYC), summing to 58 s.", "BoltzTraP2, band interpolation and Boltzmann transport, 2 runs (10 atoms, 4 bands): 4.0 min (5,661 irreducible k-points) and 19 min (15,147 irreducible k-points) on 32 vCPUs.", "Together these used 16 vCPU-hours."]}}